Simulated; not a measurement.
{"series": "On NiF₂(110), one Ni atom takes one acac after another", "what_changes": "their number", "about": "These values are gathered from the members' own records, and the series may have further members that aren't given here. A pair of members is compared in the methods that have both. The methods disagree on it if two put it in opposite orders, each by more than any stated margin, and it's otherwise too close to tell if one is within that margin. Signs are counted likewise. A percentage is null where the mean size is within the margin. Agreement between methods doesn't show that they're right.", "quantities": [{"quantity": "the energy to take up the last ligand from its acid, in eV", "methods_and_checks": ["A model of a step in thermal atomic layer etching. Materials and reagents are varied systematically, so this pair needn't be a known or workable etch. Each value is the energy of its equation's right side less the left, so a large positive one is a very unfavourable step. What isn't in square brackets is a gas. Each gas is the one written molecule, though some would condense or form dimers, as those of Al and Ga do strongly. Plane-wave PAW DFT, with no zero-point terms. Learned potentials proposed the structures, r²SCAN+rVV10 converged them, and any other method is a single point on those. RPBE has no dispersion term, so can put a state that dispersion binds, as it does a large adsorbed molecule, far too high. This sort missed our check against the temperatures at which chlorosilanes and TiCl₄ begin to etch fluoride powders, which tests only an order. Over 17 cases, the energy of an atom's whole removal from one flat face in r²SCAN+rVV10 put 28 of 38 like pairs (74%) in the measured order, where the mark was 75% and chance gives 50%. Those cases rest on seven slabs, and no other ligand or sort of surface was tested. With two or more ligands on the atom, one search alone can miss a far lower form. "], "members": [{"member": "1", "note": "[surface] + Hacac → [Ni with 1 acac] + HF. acac is acetylacetonate.", "r²SCAN+rVV10": -0.71, "HSE06-D3(BJ)": -0.63, "rev-vdW-DF2": -0.61, "RPBE": 0.2, "ωB97M-V": -0.74}, {"member": "2", "note": "[Ni with 1 acac] + Hacac → [Ni with 2 acac] + HF. With 2 acac, a form with a ligand on a neighbouring atom may lie lower. acac is acetylacetonate. rev-vdW-DF2 is less sure here.", "r²SCAN+rVV10": -0.28, "HSE06-D3(BJ)": 0.02, "rev-vdW-DF2": -0.19, "RPBE": 1.45}], "agreement": {"margin": 0.03, "all methods but RPBE": {"on_each_member's_sign": {"agree": 1, "disagree": 0, "too_close_to_tell": 1}, "on_each_pair's_order": {"agree": 1, "disagree": 0}}, "all methods": {"on_each_member's_sign": {"agree": 0, "disagree": 2}, "on_each_pair's_order": {"agree": 1, "disagree": 0}}, "HSE06-D3(BJ) against r²SCAN+rVV10": {"on_each_member's_sign": {"agree": 1, "disagree": 0, "too_close_to_tell": 1}, "on_each_pair's_order": {"agree": 1, "disagree": 0}, "mean_difference": 0.19, "mean_absolute_difference_as_percent_of_the_mean_size": 38.4, "mean_absolute_difference_in_changes_between_members_as_percent_of_their_mean_size": 51.2}, "rev-vdW-DF2 against r²SCAN+rVV10": {"on_each_member's_sign": {"agree": 2, "disagree": 0}, "on_each_pair's_order": {"agree": 1, "disagree": 0}, "mean_difference": 0.095, "mean_absolute_difference_as_percent_of_the_mean_size": 19.2, "mean_absolute_difference_in_changes_between_members_as_percent_of_their_mean_size": 2.3}, "RPBE against r²SCAN+rVV10": {"on_each_member's_sign": {"agree": 0, "disagree": 2}, "on_each_pair's_order": {"agree": 1, "disagree": 0}, "mean_difference": 1.32, "mean_absolute_difference_as_percent_of_the_mean_size": 266.7, "mean_absolute_difference_in_changes_between_members_as_percent_of_their_mean_size": 190.7}}}, {"quantity": "the energy for the atom to leave with its ligands, in eV", "methods_and_checks": ["A model of a step in thermal atomic layer etching. Materials and reagents are varied systematically, so this pair needn't be a known or workable etch. Each value is the energy of its equation's right side less the left, so a large positive one is a very unfavourable step. What isn't in square brackets is a gas. Each gas is the one written molecule, though some would condense or form dimers, as those of Al and Ga do strongly. Plane-wave PAW DFT, with no zero-point terms. Learned potentials proposed the structures, r²SCAN+rVV10 converged them, and any other method is a single point on those. RPBE has no dispersion term, so can put a state that dispersion binds, as it does a large adsorbed molecule, far too high. This sort missed our check against the temperatures at which chlorosilanes and TiCl₄ begin to etch fluoride powders, which tests only an order. Over 17 cases, the energy of an atom's whole removal from one flat face in r²SCAN+rVV10 put 28 of 38 like pairs (74%) in the measured order, where the mark was 75% and chance gives 50%. Those cases rest on seven slabs, and no other ligand or sort of surface was tested. With two or more ligands on the atom, one search alone can miss a far lower form. "], "members": [{"member": "1", "note": "[Ni with 1 acac] → [vacancy] + NiF(acac). In r²SCAN+rVV10 the vacancy can heal by 0.9 eV. HSE06-D3(BJ) is less sure here.", "r²SCAN+rVV10": 5.38, "HSE06-D3(BJ)": 4.86, "rev-vdW-DF2": 3.91, "RPBE": 1.9, "ωB97M-V": 5.39}, {"member": "2", "note": "[Ni with 2 acac] → [vacancy] + Ni(acac)₂. With 2 acac, a form with a ligand on a neighbouring atom may lie lower. In r²SCAN+rVV10 another spin of Ni(acac)₂ lies within 0.3 eV, which the other methods didn't calculate and may prefer. The Ni ion's spin changes, on which methods differ much. In r²SCAN+rVV10 the vacancy can heal by 0.9 eV. HSE06-D3(BJ) and rev-vdW-DF2 are less sure here.", "r²SCAN+rVV10": 4.64, "HSE06-D3(BJ)": 4.16, "rev-vdW-DF2": 2.77, "RPBE": -0.43}], "agreement": {"margin": 0.03, "all methods but RPBE": {"on_each_member's_sign": {"agree": 2, "disagree": 0}, "on_each_pair's_order": {"agree": 1, "disagree": 0}}, "all methods": {"on_each_member's_sign": {"agree": 1, "disagree": 1}, "on_each_pair's_order": {"agree": 1, "disagree": 0}}, "HSE06-D3(BJ) against r²SCAN+rVV10": {"on_each_member's_sign": {"agree": 2, "disagree": 0}, "on_each_pair's_order": {"agree": 1, "disagree": 0}, "mean_difference": -0.5, "mean_absolute_difference_as_percent_of_the_mean_size": 10.0, "mean_absolute_difference_in_changes_between_members_as_percent_of_their_mean_size": 5.4}, "rev-vdW-DF2 against r²SCAN+rVV10": {"on_each_member's_sign": {"agree": 2, "disagree": 0}, "on_each_pair's_order": {"agree": 1, "disagree": 0}, "mean_difference": -1.67, "mean_absolute_difference_as_percent_of_the_mean_size": 33.3, "mean_absolute_difference_in_changes_between_members_as_percent_of_their_mean_size": 54.1}, "RPBE against r²SCAN+rVV10": {"on_each_member's_sign": {"agree": 1, "disagree": 1}, "on_each_pair's_order": {"agree": 1, "disagree": 0}, "mean_difference": -4.27, "mean_absolute_difference_as_percent_of_the_mean_size": 85.3, "mean_absolute_difference_in_changes_between_members_as_percent_of_their_mean_size": 214.9}}}, {"quantity": "the energy of the whole removal from this site, in eV", "methods_and_checks": ["A model of a step in thermal atomic layer etching. Materials and reagents are varied systematically, so this pair needn't be a known or workable etch. Each value is the energy of its equation's right side less the left, so a large positive one is a very unfavourable step. What isn't in square brackets is a gas. Each gas is the one written molecule, though some would condense or form dimers, as those of Al and Ga do strongly. Plane-wave PAW DFT, with no zero-point terms. Learned potentials proposed the structures, r²SCAN+rVV10 converged them, and any other method is a single point on those. RPBE has no dispersion term, so can put a state that dispersion binds, as it does a large adsorbed molecule, far too high. This sort missed our check against the temperatures at which chlorosilanes and TiCl₄ begin to etch fluoride powders, which tests only an order. Over 17 cases, the energy of an atom's whole removal from one flat face in r²SCAN+rVV10 put 28 of 38 like pairs (74%) in the measured order, where the mark was 75% and chance gives 50%. Those cases rest on seven slabs, and no other ligand or sort of surface was tested. With two or more ligands on the atom, one search alone can miss a far lower form. "], "members": [{"member": "1", "note": "[surface] + Hacac → [vacancy] + NiF(acac) + HF. In r²SCAN+rVV10 the vacancy can heal by 0.9 eV. HSE06-D3(BJ) is less sure here.", "r²SCAN+rVV10": 4.67, "HSE06-D3(BJ)": 4.23, "rev-vdW-DF2": 3.31, "RPBE": 2.1, "ωB97M-V": 4.65}, {"member": "2", "note": "[surface] + 2 Hacac → [vacancy] + Ni(acac)₂ + 2 HF. In r²SCAN+rVV10 another spin of Ni(acac)₂ lies within 0.3 eV, which the other methods didn't calculate and may prefer. The Ni ion's spin changes, on which methods differ much. In r²SCAN+rVV10 the vacancy can heal by 0.9 eV. HSE06-D3(BJ) and rev-vdW-DF2 are less sure here.", "r²SCAN+rVV10": 3.64, "HSE06-D3(BJ)": 3.55, "rev-vdW-DF2": 1.97, "RPBE": 1.22, "ωB97M-V": 3.89}], "agreement": {"margin": 0.03, "all methods but RPBE": {"on_each_member's_sign": {"agree": 2, "disagree": 0}, "on_each_pair's_order": {"agree": 1, "disagree": 0}}, "all methods": {"on_each_member's_sign": {"agree": 2, "disagree": 0}, "on_each_pair's_order": {"agree": 1, "disagree": 0}}, "HSE06-D3(BJ) against r²SCAN+rVV10": {"on_each_member's_sign": {"agree": 2, "disagree": 0}, "on_each_pair's_order": {"agree": 1, "disagree": 0}, "mean_difference": -0.265, "mean_absolute_difference_as_percent_of_the_mean_size": 6.4, "mean_absolute_difference_in_changes_between_members_as_percent_of_their_mean_size": 34.0}, "rev-vdW-DF2 against r²SCAN+rVV10": {"on_each_member's_sign": {"agree": 2, "disagree": 0}, "on_each_pair's_order": {"agree": 1, "disagree": 0}, "mean_difference": -1.52, "mean_absolute_difference_as_percent_of_the_mean_size": 36.5, "mean_absolute_difference_in_changes_between_members_as_percent_of_their_mean_size": 30.1}, "ωB97M-V against r²SCAN+rVV10": {"on_each_member's_sign": {"agree": 2, "disagree": 0}, "on_each_pair's_order": {"agree": 1, "disagree": 0}, "mean_difference": 0.115, "mean_absolute_difference_as_percent_of_the_mean_size": 3.2, "mean_absolute_difference_in_changes_between_members_as_percent_of_their_mean_size": 26.2}, "RPBE against r²SCAN+rVV10": {"on_each_member's_sign": {"agree": 2, "disagree": 0}, "on_each_pair's_order": {"agree": 1, "disagree": 0}, "mean_difference": -2.5, "mean_absolute_difference_as_percent_of_the_mean_size": 60.0, "mean_absolute_difference_in_changes_between_members_as_percent_of_their_mean_size": 14.6}}}, {"quantity": "the energy of the whole removal from the bulk crystal, in eV", "methods_and_checks": ["A model of a step in thermal atomic layer etching. Materials and reagents are varied systematically, so this pair needn't be a known or workable etch. Each value is the energy of its equation's right side less the left, so a large positive one is a very unfavourable step. What isn't in square brackets is a gas. Each gas is the one written molecule, though some would condense or form dimers, as those of Al and Ga do strongly. Plane-wave PAW DFT, with no zero-point terms. Learned potentials proposed the structures, r²SCAN+rVV10 converged them, and any other method is a single point on those. RPBE has no dispersion term, so can put a state that dispersion binds, as it does a large adsorbed molecule, far too high. This sort missed our check against the temperatures at which chlorosilanes and TiCl₄ begin to etch fluoride powders, which tests only an order. Over 17 cases, the energy of an atom's whole removal from one flat face in r²SCAN+rVV10 put 28 of 38 like pairs (74%) in the measured order, where the mark was 75% and chance gives 50%. Those cases rest on seven slabs, and no other ligand or sort of surface was tested. With two or more ligands on the atom, one search alone can miss a far lower form. "], "members": [{"member": "1", "note": "[Ni's share of the crystal] + Hacac → NiF(acac) + HF.", "r²SCAN+rVV10": 2.7, "HSE06-D3(BJ)": 2.41, "rev-vdW-DF2": 1.79, "RPBE": 1.01, "ωB97M-V": 2.66}, {"member": "2", "note": "[Ni's share of the crystal] + 2 Hacac → Ni(acac)₂ + 2 HF. In r²SCAN+rVV10 another spin of Ni(acac)₂ lies within 0.3 eV, which the other methods didn't calculate and may prefer. The Ni ion's spin changes, on which methods differ much.", "r²SCAN+rVV10": 1.68, "HSE06-D3(BJ)": 1.74, "rev-vdW-DF2": 0.44, "RPBE": 0.13, "ωB97M-V": 1.9}], "agreement": {"margin": 0.03, "all methods but RPBE": {"on_each_member's_sign": {"agree": 2, "disagree": 0}, "on_each_pair's_order": {"agree": 1, "disagree": 0}}, "all methods": {"on_each_member's_sign": {"agree": 2, "disagree": 0}, "on_each_pair's_order": {"agree": 1, "disagree": 0}}, "HSE06-D3(BJ) against r²SCAN+rVV10": {"on_each_member's_sign": {"agree": 2, "disagree": 0}, "on_each_pair's_order": {"agree": 1, "disagree": 0}, "mean_difference": -0.115, "mean_absolute_difference_as_percent_of_the_mean_size": 8.0, "mean_absolute_difference_in_changes_between_members_as_percent_of_their_mean_size": 34.3}, "rev-vdW-DF2 against r²SCAN+rVV10": {"on_each_member's_sign": {"agree": 2, "disagree": 0}, "on_each_pair's_order": {"agree": 1, "disagree": 0}, "mean_difference": -1.08, "mean_absolute_difference_as_percent_of_the_mean_size": 49.1, "mean_absolute_difference_in_changes_between_members_as_percent_of_their_mean_size": 32.4}, "ωB97M-V against r²SCAN+rVV10": {"on_each_member's_sign": {"agree": 2, "disagree": 0}, "on_each_pair's_order": {"agree": 1, "disagree": 0}, "mean_difference": 0.09, "mean_absolute_difference_as_percent_of_the_mean_size": 5.9, "mean_absolute_difference_in_changes_between_members_as_percent_of_their_mean_size": 25.5}, "RPBE against r²SCAN+rVV10": {"on_each_member's_sign": {"agree": 2, "disagree": 0}, "on_each_pair's_order": {"agree": 1, "disagree": 0}, "mean_difference": -1.62, "mean_absolute_difference_as_percent_of_the_mean_size": 74.0, "mean_absolute_difference_in_changes_between_members_as_percent_of_their_mean_size": 13.7}}}, {"quantity": "the energy to take up the last ligand from another reagent, in eV", "methods_and_checks": ["A model of a step in thermal atomic layer etching. Materials and reagents are varied systematically, so this pair needn't be a known or workable etch. Each value is the energy of its equation's right side less the left, so a large positive one is a very unfavourable step. What isn't in square brackets is a gas. Each gas is the one written molecule, though some would condense or form dimers, as those of Al and Ga do strongly. Plane-wave PAW DFT, with no zero-point terms. Learned potentials proposed the structures, r²SCAN+rVV10 converged them, and any other method is a single point on those. RPBE has no dispersion term, so can put a state that dispersion binds, as it does a large adsorbed molecule, far too high. This sort missed our check against the temperatures at which chlorosilanes and TiCl₄ begin to etch fluoride powders, which tests only an order. Over 17 cases, the energy of an atom's whole removal from one flat face in r²SCAN+rVV10 put 28 of 38 like pairs (74%) in the measured order, where the mark was 75% and chance gives 50%. Those cases rest on seven slabs, and no other ligand or sort of surface was tested. With two or more ligands on the atom, one search alone can miss a far lower form. "], "members": [{"member": "1", "note": "[surface] + Sn(acac)₂ → [Ni with 1 acac] + SnF(acac).", "r²SCAN+rVV10": -0.94, "HSE06-D3(BJ)": -0.86, "rev-vdW-DF2": -0.87, "RPBE": -0.37, "ωB97M-V": -0.89}, {"member": "2", "note": "[Ni with 1 acac] + Sn(acac)₂ → [Ni with 2 acac] + SnF(acac). With 2 acac, a form with a ligand on a neighbouring atom may lie lower. rev-vdW-DF2 is less sure here.", "r²SCAN+rVV10": -0.51, "HSE06-D3(BJ)": -0.21, "rev-vdW-DF2": -0.46, "RPBE": 0.89}], "agreement": {"margin": 0.03, "all methods but RPBE": {"on_each_member's_sign": {"agree": 2, "disagree": 0}, "on_each_pair's_order": {"agree": 1, "disagree": 0}}, "all methods": {"on_each_member's_sign": {"agree": 1, "disagree": 1}, "on_each_pair's_order": {"agree": 1, "disagree": 0}}, "HSE06-D3(BJ) against r²SCAN+rVV10": {"on_each_member's_sign": {"agree": 2, "disagree": 0}, "on_each_pair's_order": {"agree": 1, "disagree": 0}, "mean_difference": 0.19, "mean_absolute_difference_as_percent_of_the_mean_size": 26.2, "mean_absolute_difference_in_changes_between_members_as_percent_of_their_mean_size": 51.2}, "rev-vdW-DF2 against r²SCAN+rVV10": {"on_each_member's_sign": {"agree": 2, "disagree": 0}, "on_each_pair's_order": {"agree": 1, "disagree": 0}, "mean_difference": 0.06, "mean_absolute_difference_as_percent_of_the_mean_size": 8.3, "mean_absolute_difference_in_changes_between_members_as_percent_of_their_mean_size": 4.7}, "RPBE against r²SCAN+rVV10": {"on_each_member's_sign": {"agree": 1, "disagree": 1}, "on_each_pair's_order": {"agree": 1, "disagree": 0}, "mean_difference": 0.985, "mean_absolute_difference_as_percent_of_the_mean_size": 135.9, "mean_absolute_difference_in_changes_between_members_as_percent_of_their_mean_size": 193.0}}}, {"quantity": "the energy of the whole removal from this site by that reagent, in eV", "methods_and_checks": ["A model of a step in thermal atomic layer etching. Materials and reagents are varied systematically, so this pair needn't be a known or workable etch. Each value is the energy of its equation's right side less the left, so a large positive one is a very unfavourable step. What isn't in square brackets is a gas. Each gas is the one written molecule, though some would condense or form dimers, as those of Al and Ga do strongly. Plane-wave PAW DFT, with no zero-point terms. Learned potentials proposed the structures, r²SCAN+rVV10 converged them, and any other method is a single point on those. RPBE has no dispersion term, so can put a state that dispersion binds, as it does a large adsorbed molecule, far too high. This sort missed our check against the temperatures at which chlorosilanes and TiCl₄ begin to etch fluoride powders, which tests only an order. Over 17 cases, the energy of an atom's whole removal from one flat face in r²SCAN+rVV10 put 28 of 38 like pairs (74%) in the measured order, where the mark was 75% and chance gives 50%. Those cases rest on seven slabs, and no other ligand or sort of surface was tested. With two or more ligands on the atom, one search alone can miss a far lower form. "], "members": [{"member": "1", "note": "[surface] + Sn(acac)₂ → [vacancy] + NiF(acac) + SnF(acac). In r²SCAN+rVV10 the vacancy can heal by 0.9 eV. HSE06-D3(BJ) is less sure here.", "r²SCAN+rVV10": 4.44, "HSE06-D3(BJ)": 4.0, "rev-vdW-DF2": 3.05, "RPBE": 1.53, "ωB97M-V": 4.5}, {"member": "2", "note": "[surface] + 2 Sn(acac)₂ → [vacancy] + Ni(acac)₂ + 2 SnF(acac). In r²SCAN+rVV10 another spin of Ni(acac)₂ lies within 0.3 eV, which the other methods didn't calculate and may prefer. The Ni ion's spin changes, on which methods differ much. In r²SCAN+rVV10 the vacancy can heal by 0.9 eV. HSE06-D3(BJ) and rev-vdW-DF2 are less sure here.", "r²SCAN+rVV10": 3.19, "HSE06-D3(BJ)": 3.09, "rev-vdW-DF2": 1.44, "RPBE": 0.09, "ωB97M-V": 3.59}], "agreement": {"margin": 0.03, "all methods but RPBE": {"on_each_member's_sign": {"agree": 2, "disagree": 0}, "on_each_pair's_order": {"agree": 1, "disagree": 0}}, "all methods": {"on_each_member's_sign": {"agree": 2, "disagree": 0}, "on_each_pair's_order": {"agree": 1, "disagree": 0}}, "HSE06-D3(BJ) against r²SCAN+rVV10": {"on_each_member's_sign": {"agree": 2, "disagree": 0}, "on_each_pair's_order": {"agree": 1, "disagree": 0}, "mean_difference": -0.27, "mean_absolute_difference_as_percent_of_the_mean_size": 7.1, "mean_absolute_difference_in_changes_between_members_as_percent_of_their_mean_size": 27.2}, "rev-vdW-DF2 against r²SCAN+rVV10": {"on_each_member's_sign": {"agree": 2, "disagree": 0}, "on_each_pair's_order": {"agree": 1, "disagree": 0}, "mean_difference": -1.57, "mean_absolute_difference_as_percent_of_the_mean_size": 41.2, "mean_absolute_difference_in_changes_between_members_as_percent_of_their_mean_size": 28.8}, "ωB97M-V against r²SCAN+rVV10": {"on_each_member's_sign": {"agree": 2, "disagree": 0}, "on_each_pair's_order": {"agree": 1, "disagree": 0}, "mean_difference": 0.23, "mean_absolute_difference_as_percent_of_the_mean_size": 6.0, "mean_absolute_difference_in_changes_between_members_as_percent_of_their_mean_size": 27.2}, "RPBE against r²SCAN+rVV10": {"on_each_member's_sign": {"agree": 2, "disagree": 0}, "on_each_pair's_order": {"agree": 1, "disagree": 0}, "mean_difference": -3.0, "mean_absolute_difference_as_percent_of_the_mean_size": 78.8, "mean_absolute_difference_in_changes_between_members_as_percent_of_their_mean_size": 15.2}}}]}